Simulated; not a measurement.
{"material": "amorphous Al₇₉Hf₁₆Ta₅ oxide", "nominal_atomic_percent": {"Al": 30.04, "Hf": 6.08, "O": 61.98, "Ta": 1.9}, "how_its_cells_were_made": "The learned potential PET-MAD-S 1.6 cooled 6 melts of about 100 atoms (starting temperature 3200 to 3600 K) at 70 to 78 K/ps, with its pressure corrected to DFT's, to 45% of their starting temperature, and then to 300 K in a few ps. VASP, in r²SCAN+rVV10 without spin, then relaxed each glass's atoms and volume at 0 K. Springs kept the hot anions from pairing. So fast a quench leaves more disorder than a real glass has, and the composition may really crystallise or unmix.", "cell": "Number 3 of 6. One cell's values scatter about the glass's.", "atoms_in_the_cell": {"Al": 30, "Hf": 6, "O": 62, "Ta": 2}, "structure": {"method": "A learned potential's quench, last relaxed in r²SCAN+rVV10 by our DFT code.", "cubic_cell_side_angstrom": 10.33, "positions_angstrom": {"Al": [[6.19, 4.09, 1.16], [1.56, 2.0, 5.45], [7.17, 1.33, 7.01], [3.01, 1.1, 7.91], [2.19, 1.19, 0.5], [9.28, 5.01, 1.01], [0.93, 2.88, 2.48], [1.99, 8.23, 1.63], [4.7, 8.86, 3.02], [2.06, 5.9, 4.01], [9.03, 2.22, 4.46], [8.03, 7.51, 8.26], [3.85, 6.78, 6.81], [9.02, 5.49, 5.2], [1.08, 5.11, 6.47], [3.68, 3.97, 6.67], [8.56, 2.6, 0.39], [5.15, 2.2, 9.13], [2.49, 9.32, 5.65], [6.9, 7.29, 4.8], [3.55, 3.82, 3.44], [0.88, 8.02, 7.35], [10.03, 7.43, 0.31], [5.98, 9.04, 6.67], [6.8, 1.11, 2.48], [4.71, 5.55, 9.43], [1.56, 5.82, 9.54], [3.56, 3.45, 0.5], [5.15, 6.21, 2.43], [9.94, 7.58, 3.22]], "Hf": [[8.15, 4.28, 8.1], [10.22, 0.88, 8.45], [4.6, 1.09, 4.61], [6.51, 4.03, 4.71], [9.22, 9.6, 5.85], [7.41, 9.92, 9.78]], "O": [[8.67, 8.19, 9.8], [10.15, 5.62, 9.91], [2.05, 2.86, 1.11], [7.83, 4.35, 0.26], [8.56, 1.44, 2.96], [0.15, 8.75, 1.49], [7.02, 3.13, 6.87], [8.24, 1.11, 5.53], [2.54, 9.77, 0.69], [5.44, 5.83, 0.75], [3.92, 1.73, 10.3], [1.81, 4.29, 3.22], [9.15, 0.79, 0.09], [9.77, 3.42, 1.56], [2.74, 8.16, 6.92], [1.72, 1.46, 9.08], [6.42, 4.89, 2.9], [0.64, 9.38, 8.45], [4.51, 3.54, 1.97], [6.54, 1.24, 8.8], [2.97, 2.09, 4.02], [9.59, 4.78, 6.84], [5.67, 0.44, 6.31], [4.42, 5.26, 7.63], [5.21, 7.61, 6.04], [8.65, 6.97, 4.25], [5.89, 7.58, 3.34], [9.34, 7.8, 7.09], [7.35, 8.84, 5.54], [1.45, 7.41, 3.16], [6.9, 2.29, 1.14], [1.91, 3.47, 6.48], [2.79, 5.7, 5.76], [3.79, 5.69, 3.39], [7.15, 5.7, 5.63], [0.79, 1.02, 1.84], [3.82, 7.99, 1.74], [9.15, 2.76, 9.0], [0.8, 8.9, 5.68], [8.55, 3.88, 4.48], [5.32, 3.81, 9.8], [3.65, 9.45, 4.34], [1.57, 7.3, 0.16], [2.99, 4.88, 9.91], [0.46, 5.76, 4.93], [9.46, 6.53, 1.81], [8.42, 0.12, 7.75], [6.67, 8.67, 8.24], [1.31, 6.26, 7.85], [2.77, 0.72, 6.16], [4.53, 3.64, 5.13], [9.54, 9.35, 3.72], [4.16, 7.26, 9.09], [3.88, 10.03, 8.51], [5.62, 9.45, 0.25], [7.64, 9.95, 1.58], [4.1, 2.49, 7.7], [7.29, 5.98, 8.47], [0.41, 2.26, 4.15], [0.29, 1.18, 6.52], [5.35, 0.14, 2.92], [6.25, 2.12, 3.94]], "Ta": [[4.01, 8.9, 9.97], [9.51, 0.02, 2.04]]}}, "density": {"method": "The volume that VASP's r²SCAN+rVV10 gave after the learned potential's quench.", "known_error": "It was 4% from the measured density (root mean square) in 45 oxide glasses and dense films.", "g_per_cm3": 4.87}, "thermal_conductivity": {"method": "Calculated by the harmonic theory of Allen and Feldman, in r²SCAN+rVV10 without spin, by our plane-wave PAW DFT code. That relaxed the cell's atoms again at its volume, to 0.003 eV/Å, and found its force constants by perturbation theory, at 500 eV and Γ. They were interpolated to 4×4×4 wavevectors, with the long-ranged forces of the Born charges. A mode's diffusivity sums its couplings to the others by the heat flux, and we gave that sum's delta function a Gaussian's standard deviation of 1.5 meV, which is four spacings of the lower half of the modes. The modes have Bose–Einstein statistics, and the structure is frozen at every temperature. Anharmonicity, the long free paths of sound waves, any electrons' heat and a film's interfaces are left out.", "known_error": "It usually reads low, and it failed its check on films. For about 55 bulk oxide glasses at room temperature, it gave a median 0.8 of the measured value, and 0.65 to 1.1 for eight in ten. About a quarter of those were measured as diffusivities, which we multiplied by our own heat capacities. For 19 oxide and nitride films the median was 0.8 too, but that range was 0.5 to 1.6, and it predicted the changes between one laboratory's films no better than assuming none. In–Zn and In–Ga–Zn oxides read 0.45 to 0.75, and no oxide of Hf or Zr could be checked. Other temperatures are nearly unchecked, and the cold values can be much lower still, as Si₃N₄'s was at 100 K.", "at_300_k_w_per_m_k": 1.12, "along_x_y_and_z_at_300_k_w_per_m_k": [1.17, 1.1, 1.08], "by_temperature_w_per_m_k": {"100 K": 0.408, "150 K": 0.653, "200 K": 0.852, "250 K": 1.0, "300 K": 1.12, "400 K": 1.27, "500 K": 1.35, "600 K": 1.41}}, "dielectric_response": {"method": "Perturbation theory in r²SCAN+rVV10 by our DFT code, on a shifted 2×2×2 mesh, with the ions' part from the harmonic modes at Γ. One soft mode can dominate that part in a cell.", "known_error": "These weren't themselves checked against measurements. In 356 oxide cells both constants were a median 2% above those of a method in VASP, whose static constant erred by about 25% against measured oxides. That one was 1.6 to 1.8 times too high for five of nine films with much La or Zr, and only 0.4 to 0.6 of the four highest measured constants, those of Nb₂O₅, SrTa₂O₆, LaLuO₃ and a bismuth borate.", "electronic_dielectric_constant": 3.22, "static_dielectric_constant": 11.6, "mean_born_charges_e": {"Al": 2.88, "Hf": 4.57, "O": -2.0, "Ta": 5.27}}, "run_times": ["r²SCAN+rVV10 relaxation, perturbation theory with a field and Allen–Feldman sums in our DFT code (100 atoms): 394 s on 16 vCPUs (AMD EPYC)."]}